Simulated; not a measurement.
{"fragment": "CH3C(C)NC(CH3)NC(CH2)CH2", "formula": "C8H10N2", "face": "Cu(111)", "about": "Part of a network of reactions for the thermal atomic layer deposition of Cu on itself. The slab was cut from the crystal at rev-vdW-DF2's lattice (a = 3.608 Å), and is 6.2 Å thick, with its lowest 50% of atoms held. In rev-vdW-DF2's tests of this slab with Cl, CO and an adatom, a finer k-mesh than the energies' moved an energy of adsorption by up to 0.02 eV (1.4%), a wider cell (where the site was the same) by 0.03 eV (2.2%), and more held layers by 0.04 eV (3.0%), where the percentages are of those energies' mean size.", "method": "Plane-wave PAW DFT. rev-vdW-DF2 made the structures and vibrations, from starts that learned potentials proposed, and r²SCAN+rVV10, optB88-vdW and RPBE are single points on those structures. optB88-vdW is close kin to rev-vdW-DF2, so their agreement shows little, and RPBE has no dispersion, so it binds large fragments too weakly. A star marks what is adsorbed. Each fragment is alone in its cell on a clean face, where a film that grows is crowded and rough. Energies are electronic, with no zero-point energy unless they say so. The slab is Cu100, with its lowest 50 atoms held, in a cell of 1.41 nm² by 25 Å, with a dipole correction. Its k-mesh is 2×2 shifted for structures and 3×3 shifted for energies, which are extrapolated from a Gaussian smearing of 0.2 eV. Each energy had a search for lower electronic states. rev-vdW-DF2's also tested for a magnet, and the other methods have spin only where it found one. Free molecules and solids were relaxed in rev-vdW-DF2 too, in cells and meshes of their own, and each method has one cutoff for them and the slab. Atoms count as bonded within 1.22 times the sum of their covalent radii plus 0.1 Å, and hollows of different stacking aren't told apart. Wavenumbers are with the slab held still, so by the reduced mass the stretch of a bond to one of its atoms is too low, by up to about half where that atom is much the lighter.", "search": "The learned potential PET-MAD relaxed 112 starts, which were made by docking it at random sites. It then tried 96 changes to the lowest. Another learned potential relaxed 144 more starts. DFT relaxed 4 of the proposed structures.", "known_errors": ["Against 9 binding energies of H, O and small molecules on Ru, Rh and Ir, derived from measurements, the mean absolute error was 0.33 eV (29% of the mean size) in rev-vdW-DF2, 0.49 (43%) in r²SCAN+rVV10, 0.33 (29%) in optB88-vdW and 0.29 (25%) in RPBE. In rev-vdW-DF2, all of them were too strong. RPBE's error is mostly that of NH₃ and two alkanes, which it binds too weakly or not at all. In rev-vdW-DF2, 7 differences between them of over 0.2 eV (0.61 on average) were 25% off, and 100% had the right sign. So rev-vdW-DF2 missed our pass mark (0.2 eV and 25%, with differences under 50% off and 85% right in sign). Trends between faces are barely tested. No measured case had a halogen, a precursor or a large ligand, or was on Mo or a compound.", "A random 75 early fragments were searched again, about three times as hard and from another seed. In rev-vdW-DF2 that found a state over 0.1 eV lower (3% of a mean formation energy) in 6 of them, by at most 0.8 eV. The larger ones among them had had about 50 to 65 starts on PET-MAD, where later ones have 112."], "first_starts_that_became_something_else_on_PET-MAD": {"cyclo[C(CH3)CN(C(CH2)2)C(CH3)N]*": 7, "cyclo[C(CH2)CH2CC(CH3)NC(CH3)N]*": 4, "[CH2][C]12[CH2][C]1[C]([CH3])[N][C]([CH3])[N]2*": 2, "cyclo[C(CH3)CN(C(CH3)(NC(CH2)2))]*": 1, "others": 4}, "formation_energy_eV": {"reaction": "8 CH4(g) + 2 NH3(g) → CH3C(C)NC(CH3)NC(CH2)CH2* + 14 H2(g)", "rev-vdW-DF2": 10.43, "r²SCAN+rVV10": 11.13, "optB88-vdW": 10.31, "RPBE": 13.92, "range": "3.61 eV, 32% of their mean size (0.82 eV without RPBE)", "signs": "agree"}, "in_rev-vdW-DF2": {"bonded": "C to 3 Cu; N to 1 Cu (×2); C to 1 Cu (×2)", "bonds_to_the_slab_Å": {"C1–Cu(s)": [1.91, 1.98, 1.99], "N7–Cu(s)": [2.04], "N13–Cu(s)": [1.99], "C15–Cu(s)": [2.17], "C18–Cu(s)": [2.08]}, "own_bonds_Å": {"C1–C2": 1.4, "C2–C3": 1.51, "C2–N7": 1.4, "N7–C8": 1.35, "C8–C9": 1.51, "C8–N13": 1.34, "N13–C14": 1.41, "C14–C15": 1.41, "C14–C18": 1.45}, "bader_charge_e": -1.13, "bader_charges_e": {"C1": -0.53, "C2": 0.37, "C3": 0.03, "N7": -1.14, "C8": 0.99, "C9": 0.03, "N13": -1.15, "C14": 0.32, "C15": -0.16, "C18": -0.17}, "work_function_eV": {"clean": 5.04, "with_it": 4.05}, "d_band_centre_of_the_bonded_atoms_when_clean_eV": -2.45, "largest_move_of_a_slab_atom_Å": 0.29, "wavenumbers_cm-1": "57 65 85 118 149 168 190 220 241 262 290 298 316 342 379 390 462 473 506 551 573 593 640 698 723 770 796 826 873 948 973 986 992 1003 1005 1044 1198 1247 1301 1311 1339 1354 1373 1405 1417 1419 1421 1437 1444 1461 2940 2972 3000 3002 3034 3038 3040 3049 3078 3124", "poses_and_their_eV_above_it_on_the_structures_mesh": [["C to 3 Cu; N to 1 Cu (×2); C to 1 Cu (×2)", 0.0], ["C to 3 Cu; N to 1 Cu (×2); C to 1 Cu (×2)", 0.02], ["C to 3 Cu; N to 1 Cu; N to 2 Cu; C to 1 Cu (×3)", 0.16], ["C to 3 Cu; N to 1 Cu; N to 2 Cu; C to 1 Cu (×3)", 0.2]], "structure_Å": "C1 0.00 0.00 1.24; C2 0.67 0.80 2.17; C3 1.40 0.12 3.31; H4 1.28 -0.96 3.20; H5 0.99 0.41 4.29; H6 2.47 0.35 3.29; N7 0.71 2.17 1.93; C8 1.43 3.12 2.57; C9 1.88 3.02 4.01; H10 2.14 4.01 4.39; H11 2.76 2.37 4.13; H12 1.07 2.60 4.62; N13 1.65 4.26 1.90; C14 2.68 5.17 2.20; C15 4.01 4.69 2.30; H16 4.78 5.38 2.66; H17 4.18 3.64 2.52; C18 2.35 6.57 2.15; H19 3.10 7.24 2.60; H20 1.32 6.81 2.46; Cu(s) -1.40 0.40 0.01; Cu(s) 0.00 -1.74 0.27; Cu(s) 1.43 0.35 -0.08; Cu(s) -0.04 2.53 0.07; Cu(s) 1.18 4.72 0.02; Cu(s) 3.95 4.80 0.14; Cu(s) 2.52 7.03 0.13"}, "run_times": ["a search for a fragment's poses with the learned potential PET-MAD (120 atoms): 1,784 s on 16 vCPUs (Intel Xeon).", "relaxations with a learned potential, and not DFT (120 atoms): 34 s on one shared H100.", "rev-vdW-DF2 relaxation of a slab, 5 runs (100 to 120 atoms): 52 to 1,134 s each on 16 vCPUs (AMD EPYC, Intel Xeon).", "rev-vdW-DF2 single point on a slab, with a search for lower electronic states, 3 runs (100 to 120 atoms): 39 to 812 s each on 16 vCPUs (AMD EPYC, Intel Xeon).", "r²SCAN+rVV10 single point on a slab, with a search for lower electronic states, 2 runs (100 to 120 atoms): 264 to 552 s each on 16 vCPUs (AMD EPYC, Intel Xeon).", "optB88-vdW single point on a slab, with a search for lower electronic states, 2 runs (100 to 120 atoms): 101 to 194 s each on 16 vCPUs (AMD EPYC, Intel Xeon).", "RPBE single point on a slab, with a search for lower electronic states, 2 runs (100 to 120 atoms): 118 to 127 s each on 16 vCPUs (AMD EPYC, Intel Xeon).", "rev-vdW-DF2 force constants of an adsorbate by finite differences in the DFT code, 4 runs (120 atoms): 1,090 to 2,782 s each on 16 vCPUs (AMD EPYC, Intel Xeon)."]}